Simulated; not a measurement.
{"title": "The residual resistivity of amorphous Ru24Ta36C40", "composition, at.%": {"Ru": 24.3, "Ta": 35.7, "C": 40.0}, "series": ["The residual resistivity of amorphous Ru–Ta–C with Ru:Ta about 2:3", "The residual resistivity of amorphous Ru–Ta–C with about 40 at.% C"], "method": "The Kubo–Greenwood formula, summed by our own script on the levels and velocities of plane-wave PAW DFT in VASP 6.6.1, in r²SCAN, PBEsol and LDA, all on structures that PBEsol relaxed at 520 eV on 2×2×2 k-points. Each method has one self-consistent run on each cell, on 8 other inequivalent k-points, at 400 eV, with a Gaussian smearing of 0.1 eV and the PBE PAW datasets C, Ru and Ta. The runs have no spin, and no moments were tried. A periodic cell conducts perfectly by itself, so each one's conductivity, as a mean over directions, was summed with an added scattering rate η of 0.1 to 0.5 eV (a Lorentzian's half width), and fitted to 1/(ρ + aη) + cη. The result is the cells' mean ρ, and the extrapolation is our own. The atoms are at rest, so it leaves out phonons, as well as grain boundaries, surfaces, spin–orbit coupling and localisation beyond the cell.", "structures found by": "Three glasses of 140 atoms in a cube were quenched on the learned potential PET-MAD-XS, which has no spin, with every mass set to 40 u. Each random packing was held at 4200 K for 4 ps, cooled to 1260 K at a fixed volume, in 20 ps, and then further at zero pressure. The learned potential PET-MAD relaxed its atoms, and PBEsol then relaxed those and its volume. That is a far faster quench than any real one, and a deposited film may be less dense, differently ordered, partly crystalline or of several phases.", "our tests": "We haven't tested the size of the glass's cell, or the speed of its quench.", "lab check": "This method missed its lab check on glasses. r²SCAN (or PBEsol, for one with moments) was off by a factor of 1.5 on average, where our limit for passing is 1.35, against the measured resistivities of 14 amorphous alloys of transition metals with Si, Al or N. It was too low for 12 of them, and sevenfold too low for the richest in Si. It also put two of Ti with Si in the wrong order, among three pairs that differ only in composition. All were of two elements, only one had N, and none had Cu, Ru, Rh, Ir, B, C, O or two transition metals.", "doubts": ["Some of these results are doubtful; see the notes after them."], "results": {"r²SCAN": {"the residual resistivity, in µΩ·cm": 213, "the same from each cell alone, µΩ·cm": [202, 226, 212], "the same from η of 0.2 to 0.6 eV, µΩ·cm": 211, "states at the Fermi level, per eV and atom": 0.42}, "PBEsol": {"the residual resistivity, in µΩ·cm": 202, "the same from each cell alone, µΩ·cm": [193, 214, 200], "the same from η of 0.2 to 0.6 eV, µΩ·cm": 200, "states at the Fermi level, per eV and atom": 0.45}, "LDA": {"the residual resistivity, in µΩ·cm": 200, "the same from each cell alone, µΩ·cm": [191, 212, 198], "the same from η of 0.2 to 0.6 eV, µΩ·cm": 198, "states at the Fermi level, per eV and atom": 0.45}}, "the methods' range, as % of their mean": 6, "each element's rough share of the states at the Fermi level within the atoms' spheres, in r²SCAN, %": {"Ru": 49, "Ta": 43, "C": 8}, "the relaxed cells, in PBEsol": {"density, g/cm³": 13.0, "shortest and typical distance from an atom of the first element to the nearest of the second, Å": {"Ru–Ru": [2.48, 2.68], "Ru–Ta": [2.45, 2.69], "Ru–C": [1.91, 2.03], "Ta–Ta": [2.73, 2.94], "Ta–C": [2.04, 2.13], "C–C": [1.41, 2.77]}}, "the first cell": {"vectors, Å": [[11.901, 0.0, 0.0], [0.0, 11.901, 0.0], [0.0, 0.0, 11.901]], "atoms, Å": [["C", 0.28, 2.13, 0.8], ["C", 2.72, 6.72, 9.93], ["C", 1.33, 1.62, 4.51], ["C", 1.57, 9.08, 6.41], ["C", 2.73, 7.49, 0.25], ["C", 6.71, 8.66, 1.6], ["C", 4.18, 4.0, 5.43], ["C", 4.99, 5.18, 9.0], ["C", 6.79, 10.92, 5.69], ["C", 5.12, 7.41, 7.2], ["C", 9.04, 8.12, 11.32], ["C", 7.02, 4.41, 3.84], ["C", 7.93, 8.09, 6.71], ["C", 5.89, 6.67, 3.68], ["C", 3.29, 7.78, 10.83], ["C", 11.12, 8.55, 8.55], ["C", 5.74, 9.53, 2.2], ["C", 11.34, 0.88, 9.81], ["C", 4.3, 4.15, 9.71], ["C", 10.52, 4.15, 2.97], ["C", 0.57, 8.22, 2.59], ["C", 4.28, 10.27, 7.38], ["C", 8.94, 9.02, 4.03], ["C", 6.7, 3.45, 10.76], ["C", 1.96, 10.04, 9.46], ["C", 6.78, 6.09, 11.7], ["C", 9.39, 6.35, 9.11], ["C", 7.93, 11.53, 11.25], ["C", 9.42, 10.45, 1.52], ["C", 8.28, 4.93, 4.28], ["C", 10.79, 7.25, 5.67], ["C", 11.07, 5.94, 11.78], ["C", 0.11, 11.33, 7.42], ["C", 3.78, 10.17, 4.4], ["C", 7.92, 2.35, 1.04], ["C", 0.22, 11.26, 3.18], ["C", 7.49, 4.22, 7.84], ["C", 3.21, 10.51, 0.86], ["C", 11.57, 9.82, 11.4], ["C", 2.22, 2.6, 10.74], ["C", 1.47, 1.67, 1.49], ["C", 6.31, 1.65, 5.4], ["C", 1.09, 4.81, 5.18], ["C", 6.57, 9.13, 9.41], ["C", 10.24, 11.22, 5.69], ["C", 1.64, 2.88, 7.72], ["C", 3.94, 1.02, 7.45], ["C", 9.88, 3.21, 6.25], ["C", 5.91, 5.22, 3.23], ["C", 9.46, 1.06, 3.21], ["C", 4.28, 11.18, 10.36], ["C", 2.73, 7.56, 4.32], ["C", 10.56, 2.24, 7.13], ["C", 7.77, 1.27, 8.91], ["C", 2.63, 5.01, 2.71], ["C", 0.32, 5.06, 6.48], ["Ru", 7.33, 0.73, 6.89], ["Ru", 6.16, 7.42, 5.49], ["Ru", 9.72, 1.37, 5.23], ["Ru", 2.47, 1.57, 6.29], ["Ru", 7.78, 11.0, 9.03], ["Ru", 0.5, 4.82, 3.22], ["Ru", 6.09, 1.56, 1.83], ["Ru", 4.47, 4.35, 1.81], ["Ru", 1.21, 6.26, 11.49], ["Ru", 3.43, 1.86, 2.08], ["Ru", 4.45, 8.3, 3.42], ["Ru", 4.4, 0.29, 0.17], ["Ru", 10.56, 4.95, 10.08], ["Ru", 3.34, 2.41, 8.83], ["Ru", 3.47, 6.58, 7.99], ["Ru", 8.12, 6.19, 7.37], ["Ru", 8.92, 3.25, 11.27], ["Ru", 8.94, 6.19, 0.11], ["Ru", 4.95, 2.5, 6.52], ["Ru", 11.7, 0.13, 11.69], ["Ru", 7.34, 10.82, 1.35], ["Ru", 5.94, 7.08, 9.01], ["Ru", 9.42, 0.81, 10.22], ["Ru", 9.1, 5.65, 2.53], ["Ru", 0.02, 3.97, 8.21], ["Ru", 6.05, 10.58, 10.92], ["Ru", 0.7, 1.21, 8.28], ["Ru", 6.07, 6.67, 1.65], ["Ru", 0.15, 2.6, 10.66], ["Ru", 11.28, 6.84, 1.62], ["Ru", 2.74, 0.14, 4.16], ["Ru", 5.03, 11.82, 8.59], ["Ru", 1.74, 11.57, 1.64], ["Ru", 10.91, 8.2, 3.92], ["Ta", 11.78, 10.47, 9.38], ["Ta", 4.43, 8.85, 0.69], ["Ta", 9.26, 0.73, 1.11], ["Ta", 2.02, 4.56, 9.79], ["Ta", 1.95, 3.82, 0.93], ["Ta", 7.75, 3.38, 5.85], ["Ta", 0.15, 2.9, 5.72], ["Ta", 6.98, 8.13, 11.33], ["Ta", 9.47, 10.14, 11.36], ["Ta", 6.86, 4.21, 0.83], ["Ta", 9.93, 10.88, 3.59], ["Ta", 1.15, 6.98, 5.63], ["Ta", 1.76, 9.42, 11.49], ["Ta", 8.78, 8.43, 8.77], ["Ta", 2.23, 10.93, 7.54], ["Ta", 2.56, 3.26, 3.99], ["Ta", 11.36, 9.29, 6.56], ["Ta", 8.62, 7.1, 4.85], ["Ta", 2.36, 0.33, 10.38], ["Ta", 9.12, 2.99, 8.5], ["Ta", 8.89, 8.39, 1.92], ["Ta", 5.51, 2.93, 3.9], ["Ta", 6.88, 9.6, 3.95], ["Ta", 3.62, 8.68, 6.05], ["Ta", 8.67, 3.02, 2.95], ["Ta", 10.02, 0.21, 7.7], ["Ta", 10.38, 5.0, 5.02], ["Ta", 8.61, 10.04, 6.09], ["Ta", 1.62, 9.54, 4.0], ["Ta", 10.99, 7.74, 10.56], ["Ta", 6.21, 9.47, 7.34], ["Ta", 11.62, 1.61, 2.93], ["Ta", 7.62, 5.22, 9.89], ["Ta", 4.29, 2.85, 11.45], ["Ta", 1.42, 8.07, 8.49], ["Ta", 4.5, 5.96, 11.21], ["Ta", 6.14, 2.85, 8.82], ["Ta", 11.0, 6.49, 7.67], ["Ta", 2.56, 4.52, 6.75], ["Ta", 3.96, 5.8, 4.31], ["Ta", 7.34, 0.51, 3.92], ["Ta", 10.93, 4.03, 0.86], ["Ta", 4.11, 9.32, 9.37], ["Ta", 4.54, 11.21, 2.55], ["Ta", 6.81, 1.36, 11.17], ["Ta", 5.63, 5.13, 6.95], ["Ta", 0.31, 11.86, 5.35], ["Ta", 2.23, 7.0, 2.24], ["Ta", 11.55, 9.82, 1.62], ["Ta", 4.78, 11.62, 5.71]]}, "notes_on_the_results": {"doubts": ["Up to 17 of a cell's light atoms ended within 1.6 Å of another, and so are bonded to each other.", "A glass has some crystalline order, by its bonds' orientations or its Bragg peaks."]}, "run_times": ["melting and quenching, on the learned potential PET-MAD-XS, 3 runs (140 atoms): 751 to 792 s each on 4 vCPUs (Intel Xeon).", "relaxations with the learned potential PET-MAD, and not DFT, 3 runs (140 atoms): 21 to 31 s each on 4 vCPUs (Intel Xeon).", "PBEsol relaxation, in VASP, 8 runs (140 atoms): 493 to 3,240 s each on 32 vCPUs (AMD EPYC, Intel Xeon).", "r²SCAN single point with optical matrix elements, in VASP, 3 runs (140 atoms): 747 to 788 s each on 32 vCPUs (AMD EPYC).", "PBEsol single point with optical matrix elements, in VASP, 3 runs (140 atoms): 474 to 632 s each on 32 vCPUs (AMD EPYC).", "LDA single point with optical matrix elements, in VASP, 3 runs (140 atoms): 469 to 670 s each on 32 vCPUs (AMD EPYC, Intel Xeon)."]}